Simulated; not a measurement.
{"formula": "Rh3PdSb2", "space_group": "Pmc2_1", "property": "electric field gradients and quadrupole couplings", "method": {"name": "r²SCAN", "program": "our DFT code", "known_error": "In our tests on 74 crystals, 83 quadrupole couplings of various elements lay typically 10% from the measured ones, and within 25% four times in five, though small ones can be far off."}, "notes": ["The gradients are for atoms at rest. Vzz is the tensor's principal value of largest size. A coupling is the size of eQVzz/h, for the isotope's tabulated quadrupole moment Q (Stone, IAEA, INDC(NDS)-0833, 2021). A site's number counts its element's sites in the structure's order.", "Spin–orbit coupling is left out, which can move the gradients at and beside Sb. In our tests it moved some heavy elements' by next to nothing, and Bi's in Bi₂Se₃ by over half.", "The gradient at Pd is what is left of large parts that cancel. In our repeats of gradients over 0.3 × 10²¹ V/m² that passed our other checks, our DFT code's and VASP's sizes differed by over a quarter at 3 of 36 sites of Pd and 12 of 55 of Pt."], "caution": "Some of these results are doubtful; see the notes after them.", "structure": {"cell": {"a": 4.145, "b": 7.951, "c": 6.012}, "sites": [["Rh", "2a", 0, 0.0619, 0], ["Rh", "2a", 0, 0.3191, 0.3826], ["Rh", "2b", 0.5, 0.1831, 0.6926], ["Pd", "2b", 0.5, 0.4419, 0.0842], ["Sb", "2a", 0, 0.3593, 0.8086], ["Sb", "2b", 0.5, 0.1333, 0.2699]], "relaxed_in": "r²SCAN", "starting_structure": "a guess, made by putting other elements into another crystal's structure, and relaxing or resizing it with learned potentials"}, "values": {"sites": {"Rh1": {"Vzz_1e21_V_per_m2": -0.89, "asymmetry": 0.54}, "Rh2": {"Vzz_1e21_V_per_m2": 1.35, "asymmetry": 0.57}, "Rh3": {"Vzz_1e21_V_per_m2": 2.51, "asymmetry": 0.57}, "Pd": {"Vzz_1e21_V_per_m2": -2.38, "asymmetry": 0.58, "isotope": "105Pd", "quadrupole_coupling_size_MHz": 38.0, "highest_NQR_line_MHz": 10.8}, "Sb1": {"Vzz_1e21_V_per_m2": -8.79, "asymmetry": 0.78, "Vzz_axis": "towards a neighbouring Rh", "isotope": "121Sb", "quadrupole_coupling_size_MHz": 115, "highest_NQR_line_MHz": 31.7}, "Sb2": {"Vzz_1e21_V_per_m2": 11.8, "asymmetry": 0.55, "Vzz_axis": "at 67° to its shortest bond (to Rh)", "isotope": "121Sb", "quadrupole_coupling_size_MHz": 155, "highest_NQR_line_MHz": 44.1}}}, "ground_state": {"method": "r²SCAN", "program": "our DFT code", "energy_above_hull_meV_per_atom": 11, "magnetic_order": "none"}, "notes_on_the_results": {"notes": ["By Löwdin's projections, Sb1's p orbital along the axis of Vzz holds 1.11 electrons, and the two across it 1.07 each on average; Sb2's p orbital along the axis of Vzz holds 1.03 electrons, and the two across it 1.10 each on average. These counts move charge from anions to cations, so they compare only between sites with like neighbours, and to about 0.03 electron. In our tests an imbalance of under 0.2 electron followed the gradient poorly.", "At Rh1, Rh2, Rh3 and Pd, a coarser mesh of k-points may change the gradient by up to a quarter, or by 0.04 × 10²¹ V/m² where it is small."]}, "run_times": {"this_property": ["Our DFT code, r²SCAN single point with electric field gradients (12 atoms, 924 k-points): 24 s on 16 vCPUs (AMD EPYC).", "Our DFT code, r²SCAN single point with electric field gradients (12 atoms, 432 k-points): 63 s on 4 vCPUs (AMD EPYC).", "Our DFT code, r²SCAN single point (12 atoms, 432 k-points): 99 s on 4 vCPUs (AMD EPYC).", "Together these used 17 vCPU-minutes."]}}